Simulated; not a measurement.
{"formula": "Ba4HfO6", "space_group": "R-3c", "property": "surface energy and band edges", "of": {"face": "(0 1 -1 2)", "termination": "half a plane of Ba, with O at 0.82 Å beneath it as cut"}, "method": {"name": "r²SCAN on a slab, with HSE06 for the band edges that are marked so", "program": "dft", "known_error": "In our tests on ten faces, ionisation energies were on average 0.4 eV off in HSE06 and 0.8 in r²SCAN, and up to 1.1 and 1.7 too low (MgO), and seven faces' affinities 0.3 and 0.4 eV off on average, and up to 0.9 and 1.2; the surface energy is untested."}, "notes": ["The cut leaves half of one plane on each side, and a face that ends in a whole plane can have very different values.", "The cut breaks 23.5 Ba–O (2.63 to 2.96 Å) bonds per nm², for the two new faces together.", "The slab is bare and stoichiometric. A learned potential (PET-OMat) chose its cut and starting positions, from which r²SCAN relaxed it, with its middle held. A reconstruction may have been missed.", "The values leave out spin–orbit coupling.", "The remaining notes are on the crystal's structure and ground state.", "The gap in r²SCAN is typically 20 to 30% too narrow, by our tests."], "structure": {"cell": {"a": 10.391, "c": 12.909}, "sites": [["Ba", "6a", 0, 0, 0.25], ["Ba", "18e", 0.3612, 0, 0.25], ["Hf", "6b", 0, 0, 0], ["O", "36f", 0.0229, 0.1762, 0.4043]], "relaxed_in": "r²SCAN", "starting_structure": "a calculated one from the Alexandria database", "slab": {"atoms": 66, "thickness_A": 15.7, "surface_cell": {"a": 7.38, "b": 10.39, "gamma": 90.0}}}, "values": {"surface_energy_J_per_m2": 0.86, "ionisation_energy_eV": 2.54, "electron_affinity_eV": -0.98, "ionisation_energy_hse06_eV": 3.11, "electron_affinity_hse06_eV": -1.4, "tensile_surface_stress_averaged_over_directions_N_per_m": 0.5, "outer_atoms_move_out_from_slab_middle_A": {"Ba": {"least": -0.4, "greatest": 0.03}}}, "ground_state": {"method": "r²SCAN", "program": "dft", "energy_above_hull_meV_per_atom": 58, "magnetic_order": "none"}, "notes_on_the_results": {"notes": ["The slab's lowest empty level lies 1.5 eV below the crystal's conduction band. It isn't counted as a state of the face, since it is bound by under 0.7 eV, if at all, and so probably spreads into the vacuum.", "Another cut of this face gives 0.93 J/m², as the mean of its two sides.", "Another cut of this face gives 0.82 J/m², as the mean of its two sides."]}, "run_times": {"this_property": ["The learned potential PET-OMat, first guess at the structure, which DFT may not use (22 atoms): 10 s on 4 vCPUs (AMD EPYC).", "The learned potential PET-OMat, screening and relaxations of candidate slabs, 3 runs (at most 128 atoms): from 4.7 min (1 face) to 10 min (12 faces) on 16 vCPUs (AMD EPYC), summing to 20 min.", "r²SCAN relaxation in a fixed cell, 11 runs (cell with vacuum): from 20 s (44 atoms, 6 k-points, 5 steps) to 92 s (66 atoms, 9 k-points, 9 steps) on 16 vCPUs (AMD EPYC), summing to 9.0 min.", "r²SCAN single point, 17 runs: from 12 s (44 atoms, 4 k-points, cell with vacuum) to 43 s (88 atoms, 4 k-points, cell with vacuum) on 16 vCPUs (AMD EPYC), summing to 7.5 min.", "r²SCAN single point, 6 runs: from 19 s (22 atoms, 36 k-points) to 55 s (44 atoms, 4 k-points, cell with vacuum) on 4 vCPUs (AMD EPYC), summing to 3.6 min.", "r²SCAN single point with band energies, 5 runs (66 atoms, cell with vacuum): from 56 s (6 k-points, bands at 17 k-points) to 1.8 min (9 k-points, bands at 20 k-points) on 16 vCPUs (AMD EPYC), summing to 6.7 min.", "r²SCAN single point with band energies (22 atoms, 3×3×3 k-mesh, bands at 1 k-point): 12 s on 4 vCPUs (AMD EPYC).", "HSE06 single point with band energies (22 atoms, 3×3×3 k-mesh, bands at 1 k-point): 24 s on 16 vCPUs (AMD EPYC).", "HSE06 single point, 5 runs (44 atoms, 4 k-points, cell with vacuum): 71 to 92 s each on 16 vCPUs (AMD EPYC), summing to 6.6 min.", "Together these used 14 vCPU-hours.", "These runs were for 6 cuts of its faces together."]}}